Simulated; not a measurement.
{"formula": "LaMg10Pd2", "space_group": "Fmmm", "property": "plasma frequency and Fermi velocity", "method": {"name": "r²SCAN", "program": "The DFT code and BoltzTraP2 26.3.1", "known_error": "In our tests on 28 metals, its plasma frequencies missed the measured ones by 13% in the median and were mostly too high, most of all in the magnets Fe and FeSn, at 1.7 and 2.6 times the measured."}, "notes": ["BoltzTraP2 interpolated the bands from 14398 irreducible k-points. The sums over the Fermi surface are at 300 K, without spin–orbit coupling. The plasma frequency is Drude's, unscreened. All electrons are taken to have one mean free path λ, which isn't calculated. Correlations that make electrons heavier are left out."], "values": {"plasma_frequency_eV": 3.96, "rms_fermi_velocity_1e5_m_per_s": 5.16, "resistivity_times_mean_free_path_1e-16_ohm_m2": 17.9, "lowest_plasma_frequency_eV": 3.59, "highest_plasma_frequency_eV": 4.5, "resistivity_times_mean_free_path_along_best_axis_1e-16_ohm_m2": 14.4, "resistivity_times_mean_free_path_along_worst_axis_1e-16_ohm_m2": 20.6}, "structure": {"cell": {"a": 5.716, "b": 13.765, "c": 14.478}, "sites": [["La", "4a", 0, 0, 0], ["Mg", "8e", 0.25, 0.25, 0], ["Mg", "16m", 0, 0.1032, 0.3813], ["Mg", "16m", 0, 0.1599, 0.1818], ["Pd", "8d", 0.25, 0, 0.25]], "relaxed_in": "r²SCAN", "starting_structure": "a calculated one from the Alexandria database"}, "ground_state": {"method": "r²SCAN", "program": "dft", "energy_above_hull_meV_per_atom": 39, "magnetic_order": "none"}, "notes_on_the_results": {"notes": ["The plasma frequency is 4.50 eV along b, 3.73 along a and 3.59 along c, with a root mean square of 3.96. On their own k-mesh, these sums have 0.49 states per eV and atom at the Fermi level.", "The resistivity times λ is 14.4 × 10⁻¹⁶ Ω m² along b, 20.1 along c and 20.6 along a, with a harmonic mean of 17.9."]}, "run_times": {"this_property": ["r²SCAN single point with band energies, 26 runs (13 atoms, 160 k-points): from 9 s (bands at 57 k-points) to 56 s (bands at 1,600 k-points) on 16 vCPUs (AMD EPYC), summing to 17 min.", "BoltzTraP2, band interpolation and Boltzmann transport, 5 runs (13 atoms, 7 bands): from 5 s (57 irreducible k-points) to 50 s (2,385 irreducible k-points) on 4 vCPUs (AMD EPYC), summing to 81 s.", "BoltzTraP2, band interpolation and Boltzmann transport, 2 runs (13 atoms, 7 bands): 3.2 min (6,768 irreducible k-points) and 17 min (14,398 irreducible k-points) on 32 vCPUs (AMD EPYC).", "Together these used 15 vCPU-hours."]}}